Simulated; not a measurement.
{"formula": "Hf5AlPb2", "space_group": "I4/mcm", "property": "relaxed structure and formation energy", "method": {"name": "r²SCAN", "program": "our DFT code", "known_error": "On alloys and other crystals with few anions or none in our tests, it missed measured formation enthalpies by 0.05 eV per atom and volumes by 1.5% on average. Its competing phases and elements may have used any of our builds. Put on one zero, their energies agreed within 0.13 meV per atom in nine of ten, but about one magnetic run in fifty ended in another state."}, "notes": ["A learned potential took the relaxation's first steps, and DFT finished it. No distortion of lower symmetry was looked for, except any that an order of spins or orbitals brings, so the crystal may be unstable against one.", "The values with spin–orbit coupling rest on a further run, with no atom moved. All the others leave it out. In our tests on six compounds, our DFT code and VASP differed by 0.01 eV per atom on average in the coupling's effect on the formation energy.", "The hull is built from a list of measured and predicted phases of these elements, in the same method. Most of those were relaxed by a learned potential and then loosely by DFT, which in a few left the potential's cell as it was.", "In our tests the cohesive energies of 22 transition metals missed by 0.4 eV per atom on average, and a compound carries its elements' errors in proportion.", "Without spin–orbit coupling, which lowers free atoms of Tl, Pb, Bi and Po, the cohesive energy is too high.", "The states at the Fermi level are averaged over about 0.1 eV.", "A label such as Hf1 counts that element's sites, in the structure's order.", "The formation energy is relative to hcp Hf, fcc Al and fcc Pb.", "Our list of phases has no other structure of this formula, so none was compared."], "values": {"formation_energy_eV_per_atom": -0.261, "energy_above_hull_meV_per_atom": 0, "cohesive_energy_eV_per_atom": 5.39, "band_gap_eV": 0.0, "states_at_fermi_level_per_eV_per_atom": 0.78, "unenhanced_sommerfeld_coefficient_mJ_per_K2_per_mol_of_atoms": 1.83, "density_g_per_cm3": 12.87, "volume_Å3_per_atom": 21.52, "magnetic_order": "none", "formation_energy_with_spin_orbit_eV_per_atom": -0.273, "band_gap_with_spin_orbit_eV": 0.0, "states_at_fermi_level_with_spin_orbit_per_eV_per_atom": 0.8, "dimensions_of_bonding": 3, "is_polar": false, "nearest_neighbours_Å": {"Al–Al": 2.78, "Hf–Hf": 2.78, "Hf–Al": 2.87, "Hf–Pb": 2.94}, "neighbours": {"Hf1": "10 Hf (2 at 2.78 and 8 at 3.58 Å) and 4 Pb at 2.95 Å", "Hf2": "2 Al at 2.87 Å, 4 Pb (1 at 2.94, 1 at 3.00 and 2 at 3.25 Å) and 9 Hf at 3.23 to 3.58 Å", "Al": "2 Al at 2.78 Å and 8 Hf at 2.87 Å", "Pb": "10 Hf at 2.94 to 3.25 Å"}, "shortest_distances_of_other_pairs_Å": {"Pb–Pb": 3.84}, "lowest_mixture_of_other_formulas": [{"formula": "Hf6AlPb2", "space_group": "P-62m", "share_of_atoms": 0.619, "formation_energy_eV_per_atom": -0.226, "structure_is_from": "Alexandria"}, {"formula": "Hf5AlPb3", "space_group": "P6_3/mcm", "share_of_atoms": 0.338, "formation_energy_eV_per_atom": -0.216, "structure_is_by_analogy": true}, {"formula": "Hf4Al3", "space_group": "P6/mmm", "share_of_atoms": 0.044, "formation_energy_eV_per_atom": -0.446, "structure_is_from": "the Materials Project"}], "energy_above_that_mixture_meV_per_atom": -29}, "structure": {"cell": {"a": 11.136, "c": 5.553}, "sites": [["Hf", "4b", 0, 0.5, 0.25], ["Hf", "16k", 0.0745, 0.213, 0], ["Al", "4a", 0, 0, 0.25], ["Pb", "8h", 0.1656, 0.6656, 0]], "relaxed_in": "r²SCAN", "before_relaxation": {"source": "a calculated one from the Materials Cloud three-dimensional crystals database, as copied in the data set Massive Atomic Diversity", "space_group": "I4/mcm", "cell": {"a": 11.068, "c": 5.492}, "sites": [["Hf", "4b", 0, 0.5, 0.25], ["Hf", "16k", 0.0745, 0.2137, 0], ["Al", "4a", 0, 0, 0.25], ["Pb", "8h", 0.1659, 0.6659, 0]]}}, "notes_on_the_results": {"notes": ["The relaxed crystal is itself among the listed phases, one from our own calculations.", "No lower state came from starting with parallel or opposed spins."]}, "run_times": {"relaxation_and_ground_state": ["Our DFT code, r²SCAN single point, 2 runs (16 atoms): 19 s (160 k-points, light settings) and 48 s (24 k-points, spin-polarised) on 4 vCPUs (AMD EPYC).", "Our DFT code, r²SCAN single point, 9 runs: from 15 s (16 atoms, 160 k-points, spin-polarised, light settings) to 41 s (32 atoms, 80 k-points, spin-polarised, light settings) on 16 vCPUs (AMD EPYC), summing to 3.7 min.", "Our DFT code, r²SCAN relaxation (16 atoms, 160 k-points, 4 steps): 17 s on 16 vCPUs (AMD EPYC).", "Our DFT code, r²SCAN single point with band energies (16 atoms, 160 k-points, bands at 82 k-points): 20 s on 16 vCPUs (AMD EPYC).", "Our DFT code, r²SCAN single point with density of states (16 atoms, 81 k-points, 648-point k-mesh for the density of states): 18 s on 16 vCPUs (AMD EPYC).", "Our DFT code, r²SCAN+SOC single point with density of states (16 atoms, 81 k-points, 648-point k-mesh for the density of states): 59 s on 16 vCPUs (AMD EPYC).", "Together these used 94 vCPU-minutes."]}}